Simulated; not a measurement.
{"formula": "Cu2Mn3Cr(PO4)6", "space_group": "P1", "property": "band gap", "method": {"name": "HSE06, without phonons or spin–orbit coupling", "program": "dft", "known_error": "In our tests on 44 magnetic insulators of 3d metals, HSE06 missed the measured gap, mostly an edge of absorption, by 0.7 eV on average, and was usually too wide."}, "notes": ["The least direct gap is taken within one spin.", "HSE06's band edges were sought on its k-mesh, at points where the ground state's bands lie at or near their edges, and where its own levels pointed to a narrower gap. So a place that symmetry doesn't fix is usually taken from those bands, and is only rough.", "HSE06 can hold up moments and open a false gap in a compound that is really a metal, as many with one d electron or a mixed valence are.", "Coordinates of k are in the reciprocal axes of the conventional cell.", "The remaining notes are on the crystal's structure and ground state.", "r²SCAN binds monovalent Cu in oxides too weakly against divalent Cu and the metal, by about 0.1 eV for each Cu atom in our test against measurement. So it makes Cu₂O unstable against CuO and Cu, though the real one is stable.", "r²SCAN+U can choose the wrong magnetic order, or give one to a crystal that really has none.", "With a U, an order of the d orbitals can distort a crystal far more than it really does."], "caution": "The crystal's structure or ground state is in some doubt; see the notes after the results.", "values": {"band_gap_eV": 2.11, "gap_type": "indirect", "valence_top_at": "zone-boundary point k = (0.5, −0.5, 0)", "conduction_bottom_at": "zone-boundary point k = (0, 0.5, 0)", "least_direct_gap_eV": 2.17, "least_direct_gap_at": "near k = (0, 0.33, 0)", "sizes_of_the_largest_moments_within_atomic_spheres_μB": {"Mn": 3.27, "Cr": 2.41, "Cu": 0.81}}, "structure": {"cell": {"a": 8.203, "b": 8.263, "c": 8.422, "alpha": 117.86, "beta": 91.93, "gamma": 118.6}, "sites": [["Cu", "1a", 0, 0, 0], ["Cu", "1a", 0.4962, 0.9912, 0.4867], ["Mn", "1a", 0.1326, 0.7023, 0.8394], ["Mn", "1a", 0.6362, 0.708, 0.3462], ["Mn", "1a", 0.8566, 0.2792, 0.1353], ["Cr", "1a", 0.359, 0.2761, 0.6346], ["P", "1a", 0.044, 0.7736, 0.5188], ["P", "1a", 0.2444, 0.4785, 0.0239], ["P", "1a", 0.4575, 0.2101, 0.2437], ["P", "1a", 0.5417, 0.789, 0.7427], ["P", "1a", 0.7503, 0.5106, 0.9611], ["P", "1a", 0.9414, 0.2004, 0.4519], ["O", "1a", 0.0096, 0.555, 0.364], ["O", "1a", 0.0492, 0.8007, 0.7127], ["O", "1a", 0.0766, 0.3009, 0.0494], ["O", "1a", 0.1066, 0.1782, 0.4917], ["O", "1a", 0.188, 0.6105, 0.987], ["O", "1a", 0.2483, 0.9564, 0.5413], ["O", "1a", 0.2577, 0.0463, 0.0839], ["O", "1a", 0.2992, 0.3485, 0.8693], ["O", "1a", 0.3817, 0.8207, 0.7981], ["O", "1a", 0.4031, 0.653, 0.2245], ["O", "1a", 0.4497, 0.1703, 0.4068], ["O", "1a", 0.5078, 0.442, 0.3225], ["O", "1a", 0.5078, 0.5722, 0.689], ["O", "1a", 0.5624, 0.8244, 0.5744], ["O", "1a", 0.5919, 0.3265, 0.7669], ["O", "1a", 0.6144, 0.1799, 0.169], ["O", "1a", 0.6798, 0.6242, 0.1154], ["O", "1a", 0.7339, 0.0043, 0.4177], ["O", "1a", 0.7437, 0.973, 0.9108], ["O", "1a", 0.8289, 0.3991, 0.0088], ["O", "1a", 0.8841, 0.8053, 0.4746], ["O", "1a", 0.9139, 0.6987, 0.9474], ["O", "1a", 0.9283, 0.1706, 0.2545], ["O", "1a", 0.9552, 0.4017, 0.6035]], "relaxed_in": "r²SCAN+U (U = 1.7 eV on Mn and 1 eV on Cr)", "starting_structure": "a calculated one from the Alexandria database"}, "ground_state": {"method": "r²SCAN+U", "program": "dft", "energy_above_hull_meV_per_atom": 48, "band_gap_eV": 0.45, "magnetic_order": "ferrimagnetic"}, "notes_on_the_results": {"notes": ["Both edges belong to the minority spin.", "The remaining notes are on the crystal's structure and ground state.", "The crystal's relaxation began in space group R3 with 36 atoms in the primitive cell, and didn't keep that symmetry."]}, "run_times": {"this_property": ["HSE06 single point with band energies (36 atoms, 3×3×3 k-mesh, bands at 10 k-points, spin-polarised): 3.6 min on 16 vCPUs (AMD EPYC)."]}}